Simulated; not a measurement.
{"series": "Exchange of hydroxide, oxide or water for C₆H₈O₇, to give M(VI) with 1 × citrate, at a net charge of −1", "what_changes": "the element M", "about": "These values are gathered from the members' own records, and the series may have further members that aren't given here. A pair of members is compared in the methods that have both. The methods disagree on it if two put it in opposite orders, each by more than any stated margin, and it's otherwise too close to tell if one is within that margin. Signs are counted likewise. A percentage is null where the mean size is within the margin. Agreement between methods doesn't show that they're right.", "quantities": [{"quantity": "log₁₀ K of exchange, with 12 outer waters", "methods_and_checks": ["Single points in def2-TZVPD and SMD water, with any CCSD(T) in a local approximation (DLPNO) and near its basis limit, on B3LYP-D4's structures and vibrations of the lowest forms that a learned potential proposed, at 25 °C. Any CCSD(T) has ωB97M-V's outer waters. All methods share their arrangements, which scatter by about 6 kJ/mol a solute, so small differences between members may be chance. We found too few measured constants of this sort to check it. As a rough guide, this is the check of our binding constants. Against 553 binding constants that were measured, or follow from measured constants, ωB97M-V's values with 12 outer waters were 2.5 powers of ten off on average (50% of their mean size), with a mean error of +1.8."], "members": [{"member": "Mo", "note": "[MoO₃(OH)]⁻ + C₆H₈O₇ ⇌ [MoO₂(C₆H₆O₇)(OH)]⁻ + H₂O.", "ωB97M-V": 6.2, "PBE0-D3(BJ)": 4.5, "r²SCAN-D4": 5.1}, {"member": "Te", "note": "[TeO(OH)₅]⁻ + C₆H₈O₇ ⇌ [Te(C₆H₅O₇)(OH)₄]⁻ + 2 H₂O.", "ωB97M-V": 1.4, "PBE0-D3(BJ)": 3.9, "r²SCAN-D4": 1.6}, {"member": "W", "note": "[WO₃(OH)]⁻ + C₆H₈O₇ ⇌ [WO₂(C₆H₆O₇)(OH)]⁻ + H₂O.", "ωB97M-V": 9.3, "PBE0-D3(BJ)": 7.4, "r²SCAN-D4": 8.8}], "agreement": {"margin": 0.5, "all methods": {"on_each_member's_sign": {"agree": 3, "disagree": 0}, "on_each_pair's_order": {"agree": 3, "disagree": 0}}, "PBE0-D3(BJ) against ωB97M-V": {"on_each_member's_sign": {"agree": 3, "disagree": 0}, "on_each_pair's_order": {"agree": 3, "disagree": 0}, "mean_difference": -0.367, "mean_absolute_difference_as_percent_of_the_mean_size": 36.1, "mean_absolute_difference_in_changes_between_members_as_percent_of_their_mean_size": 55.7}, "r²SCAN-D4 against ωB97M-V": {"on_each_member's_sign": {"agree": 3, "disagree": 0}, "on_each_pair's_order": {"agree": 3, "disagree": 0}, "mean_difference": -0.467, "mean_absolute_difference_as_percent_of_the_mean_size": 10.7, "mean_absolute_difference_in_changes_between_members_as_percent_of_their_mean_size": 16.5}}}, {"quantity": "log₁₀ K of exchange, with no outer waters", "methods_and_checks": ["Single points in def2-TZVPD and SMD water, with any CCSD(T) in a local approximation (DLPNO) and near its basis limit, on B3LYP-D4's structures and vibrations of the lowest forms that a learned potential proposed, at 25 °C. Each species' form was chosen by ωB97M-V, allowing for outer waters, and so needn't be its lowest without them, or in another method. We found too few measured constants of this sort to check it. As a rough guide, this is the check of our binding constants. Against 553 binding constants that were measured, or follow from measured constants, ωB97M-V's values with no outer waters were 9.3 powers of ten off on average (185% of their mean size), with a mean error of +9.3."], "members": [{"member": "Mo", "note": "[MoO₃(OH)]⁻ + C₆H₈O₇ ⇌ [MoO₂(C₆H₆O₇)(OH)]⁻ + H₂O.", "ωB97M-V": 6.2, "PBE0-D3(BJ)": 6.6, "r²SCAN-D4": 7.8, "LC-ωPBE-D3(BJ)": 7.5}, {"member": "Te", "note": "[TeO(OH)₅]⁻ + C₆H₈O₇ ⇌ [Te(C₆H₅O₇)(OH)₄]⁻ + 2 H₂O.", "ωB97M-V": 5.9, "PBE0-D3(BJ)": 8.4, "r²SCAN-D4": 7.9, "LC-ωPBE-D3(BJ)": 7.8}, {"member": "W", "note": "[WO₃(OH)]⁻ + C₆H₈O₇ ⇌ [WO₂(C₆H₆O₇)(OH)]⁻ + H₂O.", "ωB97M-V": 8.4, "PBE0-D3(BJ)": 7.9, "r²SCAN-D4": 9.0, "LC-ωPBE-D3(BJ)": 9.5}], "agreement": {"margin": 0.5, "all methods": {"on_each_member's_sign": {"agree": 3, "disagree": 0}, "on_each_pair's_order": {"agree": 1, "disagree": 0, "too_close_to_tell": 2}}, "PBE0-D3(BJ) against ωB97M-V": {"on_each_member's_sign": {"agree": 3, "disagree": 0}, "on_each_pair's_order": {"agree": 1, "disagree": 0, "too_close_to_tell": 2}, "mean_difference": 0.8, "mean_absolute_difference_as_percent_of_the_mean_size": 16.6, "mean_absolute_difference_in_changes_between_members_as_percent_of_their_mean_size": 120.0}, "r²SCAN-D4 against ωB97M-V": {"on_each_member's_sign": {"agree": 3, "disagree": 0}, "on_each_pair's_order": {"agree": 2, "disagree": 0, "too_close_to_tell": 1}, "mean_difference": 1.4, "mean_absolute_difference_as_percent_of_the_mean_size": 20.5, "mean_absolute_difference_in_changes_between_members_as_percent_of_their_mean_size": 56.0}, "LC-ωPBE-D3(BJ) against ωB97M-V": {"on_each_member's_sign": {"agree": 3, "disagree": 0}, "on_each_pair's_order": {"agree": 2, "disagree": 0, "too_close_to_tell": 1}, "mean_difference": 1.43, "mean_absolute_difference_as_percent_of_the_mean_size": 21.0, "mean_absolute_difference_in_changes_between_members_as_percent_of_their_mean_size": 32.0}}}, {"quantity": "the product's shortest bond from the centre to that ligand, in Å", "methods_and_checks": ["B3LYP-D4 in C-PCM water, with no outer waters. Each species' form was chosen by ωB97M-V, allowing for outer waters, and so needn't be its lowest without them, or in another method."], "members": [{"member": "Mo", "note": "In [MoO₂(C₆H₆O₇)(OH)]⁻.", "B3LYP-D4": 1.943}, {"member": "Te", "note": "In [Te(C₆H₅O₇)(OH)₄]⁻.", "B3LYP-D4": 1.972}, {"member": "W", "note": "In [WO₂(C₆H₆O₇)(OH)]⁻.", "B3LYP-D4": 1.957}]}]}